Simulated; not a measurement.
{"formula": "NiF2", "space_group": "Pa-3", "property": "band gap", "method": {"name": "HSE06, without phonons or spin–orbit coupling", "program": "dft", "known_error": "In our tests on 44 magnetic insulators of 3d metals, HSE06 missed the measured gap, mostly an edge of absorption, by 0.7 eV on average, and was usually too wide."}, "notes": ["Excitations within a partly filled d shell can absorb light far below this gap.", "The remaining notes are on the crystal's structure and ground state.", "r²SCAN+U can choose the wrong magnetic order, or give one to a crystal that really has none."], "caution": "The crystal's structure or ground state is in some doubt; see the notes after the results.", "structure": {"cell": {"a": 4.956}, "sites": [["Ni", "4a", 0, 0, 0], ["F", "8c", 0.3442, 0.3442, 0.3442]], "relaxed_in": "r²SCAN+U (U = 2.4 eV on Ni)", "starting_structure": "a calculated one from the Alexandria database"}, "values": {"band_gap_eV": 5.92, "gap_type": "indirect, but nearly direct", "valence_top_at": "Γ", "conduction_bottom_at": "X", "least_direct_gap_eV": 5.94, "least_direct_gap_at": "Γ", "sizes_of_the_largest_moments_within_atomic_spheres_μB": {"Ni": 1.77}}, "measured": ["Measured on NiF2 (P42/mnm): band gap 9.0 eV.", "Measured on NiF2 (rutile, P42/mnm): ordered moment 2 μB (for Ni).", "Measured on NiF2 (tetragonal, P42/mnm): ordered moment 2 μB (for Ni, 23 K)."], "ground_state": {"method": "r²SCAN+U", "program": "dft", "energy_above_hull_meV_per_atom": 41, "band_gap_eV": 4.66, "magnetic_order": "antiferromagnetic"}, "notes_on_the_results": {"notes": ["The remaining notes are on the crystal's structure and ground state.", "The crystal lies 41 meV per atom above another structure of this formula, a measured one (COD 2100985) in space group P4_2/mnm."]}, "run_times": {"this_property": ["HSE06 single point with band energies (12 atoms, 54 k-points, bands at 6 k-points, spin-polarised): 19 s on 16 vCPUs (AMD EPYC)."]}}